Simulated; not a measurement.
{"formula": "Nb2WSe4S2", "space_group": "R3m", "property": "magnetic ground state among collinear orders", "method": {"name": "r²SCAN+rVV10", "program": "dft", "known_error": "On metals with no moment on V to Ni or in an f shell in our tests, it told rightly whether a magnet has a net moment or is an antiferromagnet in 4 of 7, gave moments to 7 of 18 that have no magnetic order, and made weak magnets' moments several times too large. Its competing phases and elements may have used any of our builds. Put on one zero, their energies agreed within 0.13 meV per atom in nine of ten, but about one magnetic run in fifty ended in another state."}, "notes": ["The moments are spins alone, and a site's is that within a sphere whose radius is about 0.4 of its atom's shortest bond.", "A label such as Nb2 counts that element's sites, in the structure's order.", "The values with spin–orbit coupling rest on a further run, with no atom moved and the spins started along c. All the others leave it out."], "caution": "Some of these results are doubtful; see the notes after them.", "values": {"magnetic_order": "antiferromagnetic", "kind_of_order_is_decided_in_this_method": true, "net_moment_μB_per_formula_unit": 0.0, "site_moments_μB": {"Nb2": [0.48, -0.48, 0.15, -0.15], "Nb1": [0.49, -0.49, 0.15, -0.15]}, "with_spin_orbit": {"sizes_of_spin_moments_μB": {"Nb": {"from": 0.15, "to": 0.48}}}, "without_it_on_the_same_k_points": {"sizes_of_spin_moments_μB": {"Nb": {"from": 0.15, "to": 0.48}}}}, "structure": {"cell": {"a": 3.358, "c": 57.637}, "sites": [["Nb", "3a", 0, 0, 0], ["Nb", "3a", 0, 0, 0.219], ["W", "3a", 0, 0, 0.4434], ["Se", "3a", 0, 0, 0.3038], ["Se", "3a", 0, 0, 0.3629], ["Se", "3a", 0, 0, 0.8561], ["Se", "3a", 0, 0, 0.9153], ["S", "3a", 0, 0, 0.084], ["S", "3a", 0, 0, 0.1362]], "relaxed_in": "r²SCAN+rVV10", "starting_structure": "a calculated one from the Alexandria database"}, "ground_state": {"method": "r²SCAN+rVV10", "program": "dft", "energy_above_hull_meV_per_atom": 57}, "notes_on_the_results": {"notes": ["By their coarse meshes of k-points, the list's energies can be several meV off.", "The runs in the list of orders had another structure, spin state or filling of the orbitals than the ground state, so their energies don't measure the coupling of its spins.", "The crystal's relaxation began in space group P3m1 with 9 atoms in the primitive cell, and didn't keep that symmetry.", "Spins are parallel out to 3.36 Å, and opposed in all of the Nb1–Nb1 pairs at 5.81 Å and in all of the Nb2–Nb2 pairs at 5.81 Å. That leaves out the Nb atoms with smaller moments. The spins form (0 1 −1) layers 2.3 to 3.5 Å apart, two up and two down. DFT often gives a metal weak moments that the real one lacks, so this one's may not be real.", "This is the lowest state found from 25 collinear starts. The list's distances and energies, per magnetic atom, are from rougher runs with fewer k-points, on one structure from earlier in the search, far from the final one. The order that ends lowest has 1/3 of Nb2–Nb2 at 3.36 Å, 1/3 of Nb1–Nb1 at 3.36 Å, 1/6 of Nb1–Nb2 at 6.90 Å and 1/3 at 12.84 Å opposed. With the two compared states relaxed and with the full k-points, this state lies 12.3 meV per magnetic atom below parallel spins. The list leaves out further states, from +1.5 up. The atoms that count as magnetic here are half of the Nb.", "Parallel spins gain 86 meV per magnetic atom by a distortion that changes the crystal's symmetry, to which an opposed order led, and the comparison allows for that.", "The ground state's bands, in r²SCAN+rVV10, touch or overlap only slightly, and that functional can close a real gap."]}}